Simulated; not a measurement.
{"formula": "SnS", "space_group": "Cmcm", "property": "Bader charges", "method": {"name": "r²SCAN+rVV10, with Bader's analysis of the density", "program": "our DFT code", "known_error": "In our tests on over 100 crystals, our DFT code's and VASP's mean charges of an element differed by 0.01 e in the median, and by about 0.3 e at most, in perchlorates, where our DFT code's match a calculation with all the electrons."}, "notes": ["A Bader charge is not an oxidation state: in a salt it's usually smaller, and in an alloy it also counts how the atoms share the space.", "Our own script averages the atoms' charges, and gives any maximum of the density on a bond between two like atoms of a non-metal or metalloid to those atoms.", "The values leave out spin–orbit coupling.", "The remaining notes are on the crystal's structure and ground state.", "A real form can lie above another if it is made at high pressure or temperature. DFT can also misrank two forms, as r²SCAN puts rutile above anatase, and hcp Co above bcc."], "caution": "The crystal's structure or ground state is in some doubt; see the notes after the results.", "values": {"mean_charges_e": {"Sn": 1.04, "S": -1.04}, "mean_basin_volumes_Å3": {"Sn": 22.0, "S": 25.8}}, "structure": {"cell": {"a": 4.062, "b": 11.566, "c": 4.063}, "sites": [["Sn", "4c", 0, 0.1251, 0.25], ["S", "4c", 0, 0.3476, 0.25]], "relaxed_in": "r²SCAN+rVV10", "starting_structure": "a calculated one from the Materials Project"}, "ground_state": {"method": "r²SCAN+rVV10", "program": "our DFT code", "energy_above_hull_meV_per_atom": 23, "magnetic_order": "none"}, "notes_on_the_results": {"notes": ["The remaining notes are on the crystal's structure and ground state.", "The crystal lies 23 meV per atom above another structure of this formula, a measured one (COD 8104281) in space group Pnma.", "In r²SCAN+rVV10, a gap as narrow as this crystal's is often half the real one, or less."]}, "run_times": {"this_property": ["Our DFT code, r²SCAN+rVV10 single point with Bader charges (4 atoms, 400 k-points): 13 s on 4 vCPUs (Intel Xeon)."]}}